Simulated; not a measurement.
{"formula": "K5AuSb2", "space_group": "R-3m", "property": "refractive index and optical absorption", "method": {"name": "r²SCAN+rVV10 by independent particles, moved to HSE06's gap, without excitons, local fields, phonons or spin–orbit coupling", "program": "dft", "known_error": "In our tests on 54 crystals with direct gaps over 1.2 eV, it missed the refractive index measured below the gap by 3% on average, while Abbe numbers were about a quarter too high, and absorption near the edge was often only half the measured."}, "notes": ["If p, d or f levels of Au and Sb form a band edge, spin–orbit coupling mixes them, which can brighten a weak or forbidden transition, though not one that parity forbids.", "The onsets share the error of HSE06's gap. In our tests on 150 semiconductors to which it gave 1 to 4 eV, HSE06 missed the measured gap by 0.3 eV on average, and was up to about 1 eV too narrow in ionic ones.", "Coordinates of k are in the reciprocal axes of the conventional cell.", "The remaining notes are on the crystal's structure and ground state.", "The gap in r²SCAN+rVV10 is typically 20 to 30% too narrow, by our tests.", "With spin–orbit coupling a gap in r²SCAN+rVV10 is usually too narrow, so it needn't be nearer the real one than the gap without."], "caution": "Some of these results are doubtful; see the notes after them.", "values": {"refractive_index_at_long_wavelengths": 2.55, "electronic_permittivity": 6.52, "refractive_index_at_589_nm": 3.38, "refractive_index_at_589_nm_by_polarisation": {"across c": 2.72, "along c": 4.41}, "birefringence_at_long_wavelengths": 0.679, "birefringence_at_589_nm": 1.684, "abbe_number": null, "onset_of_direct_absorption_at_1_per_μm_eV": 2.01, "onset_above_band_gap_eV": 0.43, "onset_of_direct_absorption_at_10_per_μm_eV": 2.27, "direct_absorption_at_589_nm_per_μm": 1.9, "efficiency_of_an_ideal_solar_cell_0.5_μm_thick_by_direct_absorption_percent": 18.1}, "structure": {"cell": {"a": 5.89, "c": 28.599}, "sites": [["K", "3a", 0, 0, 0], ["K", "6c", 0, 0, 0.1334], ["K", "6c", 0, 0, 0.2833], ["Au", "3b", 0, 0, 0.5], ["Sb", "6c", 0, 0, 0.4077]], "relaxed_in": "r²SCAN+rVV10", "starting_structure": "a calculated one, made by putting other elements into a structure from the Materials Project or the Crystallography Open Database and relaxing it with the learned potential PET-OMat"}, "ground_state": {"method": "r²SCAN+rVV10", "program": "dft", "energy_above_hull_meV_per_atom": 0, "magnetic_order": "none"}, "notes_on_the_results": {"notes": ["Every transition is moved up by 0.28 eV, which makes the least direct gap 1.78 eV, as in HSE06. The band gap in HSE06 is 1.58 eV, and without phonons nothing is absorbed between the two.", "The transition across r²SCAN+rVV10's least direct gap, at the zone-boundary point k = (0.5, 0, 0.5), is weak: its Kane energy 2|p|²/m is 0.05 eV, as a mean over polarisations (0.07 across c and 0.00 along c). The first transition at that point whose mean Kane energy is 1 eV or more lies 0.53 eV higher.", "The polarisations' onsets lie close together: their spread, from where one reaches 1 per μm to where all do, is 0.07 eV.", "Up to 9 eV, the mean ε₂, smoothed by 0.1 eV, has peaks of 11 at 3.8 eV and 5.0 at 5.1 eV.", "Light of 589 nm lies above the direct gap, so the index there is the real part of a complex one, which we haven't tested and which can change fast with the wavelength. The mean index rises by 0.1656 from 656 to 486 nm, for an Abbe number of 14.4, which doesn't count, since the crystal absorbs at or near those wavelengths.", "Sunlight (AM1.5G) offers 26.2 mA/cm² above the band gap of 1.58 eV, of which a film 500 nm thick on a mirror, with no reflection at its front, absorbs 15.5 by direct transitions. With only the radiative loss of a perfect absorber with that gap, a film's efficiency would be 18.1%.", "Spin–orbit coupling, which is left out, narrows the least direct gap by 0.17 eV, and may move the onsets by as much. The absorption at 589 nm could then be much stronger.", "The remaining notes are on the crystal's structure and ground state.", "An estimate puts this formula's other structure higher. It rests on a stored DFT result in the DFT code's r²SCAN, shifted by a fit to the scale of the DFT code's r²SCAN+rVV10. Only the shift depends on a structure that a learned potential relaxed."]}, "run_times": {"this_property": ["HSE06 single point with band energies (8 atoms, 64 k-points, bands at 2 k-points): 14 s on 16 vCPUs (AMD EPYC).", "r²SCAN+rVV10 single point with independent-particle optics (8 atoms, 64 k-points, 96 bands, k·p interpolation between the k-points): 16 s on 4 vCPUs (AMD EPYC).", "r²SCAN+rVV10 single point with independent-particle optics (8 atoms, 64 k-points, 1 k-point for the optics, 15 empty bands): 13 s on 4 vCPUs (AMD EPYC).", "Together these used 5.7 vCPU-minutes."]}}